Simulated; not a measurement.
{"formula": "SbAs3Se6", "space_group": "P2_1/m", "property": "band gap under pressure", "method": {"name": "r²SCAN+rVV10, from cells of slightly less and more volume with the shape and atoms relaxed, at 0 K", "program": "dft", "known_error": "In our tests of r²SCAN on nine mostly stiff crystals without moments, the gap's dE/d ln V was on average 1.0 eV from the measured one and its dE/dP 7 meV per GPa, though a soft crystal's error per GPa can be many times that."}, "notes": ["Its molecules, chains or layers are only weakly bound to one another, so the modulus, and any slope per GPa, is rough.", "The slopes leave out spin–orbit coupling, which can change them.", "The remaining notes are on the crystal's structure and ground state.", "Without spin–orbit coupling, a narrow gap in r²SCAN+rVV10 of a compound of Sb, Te, Hg or Tl can be too wide as well as too narrow."], "caution": "Some of these results are doubtful; see the notes after them.", "structure": {"cell": {"a": 11.642, "b": 3.809, "c": 12.126, "beta": 107.32}, "sites": [["Sb", "2e", 0.1679, 0.25, 0.4781], ["As", "2e", 0.3645, 0.25, 0.947], ["As", "2e", 0.5882, 0.25, 0.6299], ["As", "2e", 0.9143, 0.25, 0.1488], ["Se", "2e", 0.14, 0.25, 0.9928], ["Se", "2e", 0.2532, 0.25, 0.2959], ["Se", "2e", 0.5602, 0.25, 0.8944], ["Se", "2e", 0.6041, 0.25, 0.437], ["Se", "2e", 0.7385, 0.25, 0.2149], ["Se", "2e", 0.984, 0.25, 0.6312]], "relaxed_in": "r²SCAN+rVV10", "starting_structure": "a calculated one from the Alexandria database"}, "values": {"gap_slope_with_pressure_meV_per_GPa": -1.7, "gap_slope_with_log_volume_eV": 0.04, "least_direct_gap_slope_with_log_volume_eV": 0.9, "hydrostatic_bulk_modulus_GPa": 23.9}, "ground_state": {"method": "r²SCAN+rVV10", "program": "dft", "energy_above_hull_meV_per_atom": 27, "band_gap_eV": 0.63, "band_gap_with_spin_orbit_eV": 0.61, "magnetic_order": "none"}, "notes_on_the_results": {"notes": ["With 2% less and more volume (steps of 0.02 in ln V), and the shape and atoms relaxed, the pressure changes by +0.52 and −0.44 GPa, which is a bulk modulus of 23.9 GPa. Each 1% of volume changes a by 0.24%, b by 0.10% and c by 0.59%, and the angles too.", "The r²SCAN+rVV10 gap changes by −1 meV when squeezed and by 0 meV when stretched, so dE/d ln V is 0.04 eV and dE/dP is −1.7 meV per GPa.", "The least direct gap changes by −17 meV when squeezed and by +19 meV when stretched, so its dE/d ln V is 0.90 eV and its dE/dP is −37.7 meV per GPa.", "A slope of under 1 eV in the volume is within the method's error, so even its sign is unsure."]}, "run_times": {"this_property": ["r²SCAN+rVV10 relaxation in a fixed cell, 9 runs (20 atoms, 72 k-points): from 32 s (3 steps) to 86 s (8 steps) on 16 vCPUs (AMD EPYC), summing to 8.7 min.", "r²SCAN+rVV10 single point with band energies, 3 runs (20 atoms, 48 k-points): from 18 s (bands at 37 k-points) to 26 s (bands at 57 k-points) on 16 vCPUs (AMD EPYC), summing to 69 s.", "Together these used 2.6 vCPU-hours."]}}